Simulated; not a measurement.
{"formula": "CsMnI3", "space_group": "P6_3/mmc", "property": "magnetic ordering temperature, exchange couplings and magnons", "method": {"name": "r²SCAN+U+rVV10 (U = 1.7 eV on Mn) fit to collinear orders' energies, with a classical Monte Carlo", "program": "The DFT code and UppASD 6.0.2", "known_error": "On oxides and fluorides with a U it was mostly too low, and came within a quarter of the measured ordering temperature for 7 of 9 in our first test but only 1 of 11 in a second, where it gave 0.1 to 2 times the measured one, and it was far too high for a ferromagnetic iodide."}, "notes": ["These values belong to the calculated collinear order, which may well not be the real one, and another order would have others.", "The couplings are from the energies of collinear orders, with the relaxed crystal held. 10 runs were made, in cells of up to 20 atoms. The k-meshes have 18 to 36 points.", "The Curie–Weiss temperature is much rougher than an ordering temperature, and can have the wrong sign where couplings compete.", "A coupling's neighbours are the number of such pairs that an atom of its first site has, on average.", "With the same couplings, quantum spins S would have mean-field and Curie–Weiss temperatures (S + 1)/S times as large as these classical ones.", "With a U the couplings and magnons may still be too strong. Classical spins order too low, which can hide that in the temperature.", "The values leave out spin–orbit coupling.", "The remaining notes are on the crystal's structure and ground state.", "In our tests on five chlorides and bromides, the gap in r²SCAN with a U was up to 1.5 eV too narrow.", "With spin–orbit coupling a gap in r²SCAN+U+rVV10 is usually too narrow, so it needn't be nearer the real one than the gap without.", "r²SCAN+U+rVV10 can choose the wrong magnetic order, or give one to a crystal that really has none."], "caution": "Some of these results are doubtful; see the notes after them.", "values": {"neel_temperature_K": null, "mean_field_temperature_K": null, "curie_weiss_temperature_K": -97, "model_keeps_the_order": null, "magnon_bandwidth_meV": null, "mean_spins_with_what_they_induce_μB": {"Mn": 5.0}, "chief_couplings": [{"pair": "Mn–Mn", "distance_Å": 3.44, "neighbours": 2, "spins": "opposed", "J_meV": -11.2}, {"pair": "Mn–Mn", "distance_Å": 8.16, "neighbours": 6, "spins": "67% opposed", "J_meV": -0.44}]}, "measured": ["The measured magnetic order is antiferromagnetic, by neutron scattering, at low temperature (Ajiro et al., Journal of the Physical Society of Japan, 1990).", "The measured Néel temperature is 11.4 K, the upper of two transitions (Harrison et al., Physical Review B, 1991).", "A real order can be non-collinear, or repeat over a longer distance than any of the few arrangements that are calculated.", "Measured: Curie-Weiss temperature -165 K (Curie-Weiss fit above 190 K, magnetic susceptibility).", "Measured: Curie-Weiss temperature -165 K (Curie-Weiss fit above 195 K, magnetic susceptibility)."], "structure": {"cell": {"a": 8.157, "c": 6.883}, "sites": [["Cs", "2c", "1/3", "2/3", 0.25], ["Mn", "2a", 0, 0, 0], ["I", "6h", 0.8341, 0.6682, 0.25]], "relaxed_in": "r²SCAN+U+rVV10 (U = 1.7 eV on Mn)", "starting_structure": "a measured one from the Crystallography Open Database"}, "ground_state": {"method": "r²SCAN+U+rVV10", "program": "dft", "energy_above_hull_meV_per_atom": 0, "magnetic_order": "antiferromagnetic"}, "notes_on_the_results": {"notes": ["They are fitted to E = −Σ J e·e over pairs of unit vectors, so a positive J favours parallel spins. There are 3 couplings, out to 8.2 Å, which take in those of longer bonds. Of the couplings, 1 is too small to tell from none, and taken as none. The fit misses the energies by 0.53 meV per spin, where those energies span 24 meV per spin. So large a misfit could hide weak couplings that matter, so the results are rough.", "All of one atom's couplings add up to: Mn +23.3 meV. In such a sum each counts as positive where it favours this order. In the model, parallel spins lie 24 meV per spin above this order, with the structure held.", "Cooled in UppASD, the model ends in a spiral or canted state, 0.22 meV per spin below this order. That gain is 1.9% of the cooled state's energy. In that state the Mn–Mn pairs at 8.16 Å that are parallel in this order have a mean cosine of −0.50, and the Mn–Mn pairs at 8.16 Å that are opposed in this order have a mean cosine of −0.50. The gain is under twice what the fit misses its own energies by, so it doesn't show which state is really lower.", "In a classical Monte Carlo (UppASD) the cooled state orders at 24 K, against 92 K in mean field. Since that state isn't the collinear order that was calculated, neither of its temperatures is given as a value.", "The remaining notes are on the crystal's structure and ground state.", "The ground state's band edges weren't searched for again with spin–orbit coupling, so its gap with that may be too wide."]}, "run_times": {"this_property": ["r²SCAN+U+rVV10 single point, 5 runs (20 atoms, spin-polarised): from 9 s (18 k-points) to 20 s (3×3×3 k-mesh) on 16 vCPUs (AMD EPYC), summing to 73 s.", "r²SCAN+U+rVV10 single point, 5 runs (spin-polarised): from 15 s (10 atoms, 36 k-points) to 37 s (20 atoms, 18 k-points) on 4 vCPUs (AMD EPYC), summing to 2.2 min.", "UppASD, classical Heisenberg Monte Carlo temperature scan with the model's ground state (4 spins and 16 couplings per cell, supercells of some thousands of spins): 19 s on 16 vCPUs (Intel Xeon).", "Together these used 33 vCPU-minutes."]}}